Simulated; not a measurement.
{"formula": "Zr3CoNiAuAl3", "space_group": "P-6", "property": "orbital make-up of the electronic states", "method": {"name": "r²SCAN, with Löwdin's projections of the states", "program": "our DFT code", "known_error": "In our tests on 61 crystals, our DFT code and VASP agreed within 0.05 eV on a centre and 1 point on a share nine times in ten, but another choice of orbitals often changes a share by 10 to 60% of itself, and typically moves a centre by 0.1 eV, or by 0.3 for an early metal's d and 0.7 for a metal's p."}, "notes": ["Our DFT code projects the states on free atoms' orbitals, made orthogonal by Löwdin's method, and our own script averages over energy, so counts and shares are approximate.", "A shell's centre is the mean energy of the middle 80% of its filled states, over all its element's atoms, and its marks are the means around their 10% and 90% points. Its count includes its share of the bonds, so a formally empty shell has one too.", "Energies are from the Fermi level, and states are counted down to −12 eV, or −17 for Zr 4d and Al 3p. A shell may have gaps between its marks, so its centre is a mean and needn't be a level. Weight in a distant band can pull a mark far out, and the centre too.", "Densities of states are of both spins, and are converged to about 5%, except beside narrow peaks and in dips. Those at the Fermi level are averaged over about 0.1 eV, so beside a steep edge they take in its tail.", "The rest of the states lies in shells that aren't named, such as most elements' outer s, or in no orbital, as between the atoms. Most metals' empty p shells aren't projected on, so their neighbours' counts and shares take in part of that weight.", "These states are calculated without spin–orbit coupling, which would split Au 5d."], "caution": "The crystal's structure or ground state is in some doubt; see the notes after the results.", "values": {"filled_shells": {"Zr 4d": {"electrons_per_atom": 3.1, "centre_eV": -2.42, "lower_mark_eV": -5.6, "upper_mark_eV": -0.6}, "Co 3d": {"electrons_per_atom": 7.9, "centre_eV": -2.14, "lower_mark_eV": -3.2, "upper_mark_eV": -1.0}, "Ni 3d": {"electrons_per_atom": 8.9, "centre_eV": -2.44, "lower_mark_eV": -3.6, "upper_mark_eV": -1.3}, "Au 5d": {"electrons_per_atom": 9.5, "centre_eV": -5.74, "lower_mark_eV": -6.5, "upper_mark_eV": -4.3}, "Al 3p": {"electrons_per_atom": 2.4, "centre_eV": -3.1, "lower_mark_eV": -6.6, "upper_mark_eV": -0.7}}, "states_at_the_fermi_level_per_eV_per_atom": 0.33, "mean_states_per_eV_per_atom_in_ranges_from_the_fermi_level": {"−1.5 to 0 eV": 0.66, "−0.3 to 0 eV": 0.32, "0 to 0.3 eV": 0.37, "0 to 1.5 eV": 0.63}, "shares_at_the_fermi_level_percent": {"Zr 4d": 47, "Co 3d": 16, "Al 3p": 14, "Ni 3d": 7, "Au 5d": 2, "the rest": 13}, "states_at_the_fermi_level_per_eV_per_atom_of_its_element": {"Zr 4d": 0.46, "Co 3d": 0.48, "Ni 3d": 0.22, "Au 5d": 0.073, "Al 3p": 0.14}}, "structure": {"cell": {"a": 7.06, "c": 3.475}, "sites": [["Zr", "3j", 0.3059, 0.0554, 0], ["Co", "1b", 0, 0, 0.5], ["Ni", "1c", "1/3", "2/3", 0], ["Au", "1f", "2/3", "1/3", 0.5], ["Al", "3k", 0.0866, 0.6629, 0.5]], "relaxed_in": "r²SCAN", "starting_structure": "a calculated one from the Open Quantum Materials Database"}, "ground_state": {"method": "r²SCAN", "program": "our DFT code", "energy_above_hull_meV_per_atom": 0, "magnetic_order": "antiferromagnetic", "kind_of_order_is_decided_in_this_method": false}, "notes_on_the_results": {"notes": ["Within 1.5 eV of the Fermi level the density of states, per eV and atom and averaged over about 0.1 eV, is highest (1.07) at +0.90 eV. It stays above half of that from +0.43 to +1.18 eV. Within 1.5 eV of the Fermi level it is lowest (0.28) at −0.10 eV.", "The remaining notes are on the crystal's structure and ground state.", "The magnetic order is undecided, since the lowest states are too close to rank with confidence. DFT often gives a metal weak moments that the real one lacks, so this one's may not be real."]}, "run_times": {"this_property": ["Our DFT code, r²SCAN single point with density of states, 2 runs (18 atoms, 11×11×11 k-mesh for the density of states, spin-polarised): 2.7 min (6×6×6 k-mesh) and 9.9 min (9×9×9 k-mesh) on 16 vCPUs (AMD EPYC)."]}}